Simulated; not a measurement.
{"formula": "Sn2As2Te5", "space_group": "P-3m1", "property": "point defect", "of": {"defect": "As vacancy"}, "method": {"name": "HSE06 supercell at one k-point, with the atoms held where r²SCAN+rVV10 left them after a search in PBEsol, and corrected for its size", "program": "VASP 6.6.1, with our DFT code for the band gap and the permittivities, and pydefect 0.10.1 for the correction"}, "notes": ["At a charge of −1 or above, the vacancy's holes can bond the anions around it in many ways. So further starting structures brought those anions together, or moved one towards the empty site. The most promising new structures, if any, were also relaxed in r²SCAN+rVV10, and count where it finds them clearly lower. A still lower one isn't ruled out.", "A shallow level's depth isn't the hybrid's own, since the model takes its mass and permittivity from the study in r²SCAN.", "The remaining notes are on the crystal's structure and ground state.", "With spin–orbit coupling a gap in r²SCAN+rVV10 is usually too narrow, so it needn't be nearer the real one than the gap without."], "caution": "Some of these results are doubtful; see the notes after them.", "structure": {"cell": {"a": 4.239, "c": 17.031}, "sites": [["Sn", "2d", "1/3", "2/3", 0.1148], ["As", "2c", 0, 0, 0.3325], ["Te", "1a", 0, 0, 0], ["Te", "2d", "1/3", "2/3", 0.419], ["Te", "2d", "1/3", "2/3", 0.7739]], "relaxed_in": "r²SCAN+rVV10", "starting_structure": "a calculated one, made by putting other elements into a structure from the Materials Project or the Crystallography Open Database and relaxing it with the learned potential PET-OMat"}, "values": {"host_band_gap_eV": 0.29, "stable_charges": [0, -1, -2, -3], "transition_levels": [{"charges": "0/-1", "above_valence_band_eV": 0.0, "below_conduction_band_eV": 0.29, "kind": "shallow acceptor"}, {"charges": "-1/-2", "above_valence_band_eV": 0.0, "below_conduction_band_eV": 0.29, "kind": "shallow acceptor"}, {"charges": "-2/-3", "above_valence_band_eV": 0.0, "below_conduction_band_eV": 0.29, "kind": "shallow acceptor"}]}, "ground_state": {"method": "r²SCAN+rVV10", "program": "our DFT code", "energy_above_hull_meV_per_atom": 34, "magnetic_order": "none"}, "notes_on_the_results": {"notes": ["Charges from +1 to −3 were calculated, in a supercell of 63 atoms whose images lie 11.2 Å apart. There, at one mean-value k-point, away from Γ, VASP relaxed 28 defect structures with PBEsol, and then, with r²SCAN+rVV10, the best at each charge that the defect held. A relaxation stops, often at its first step in the second functional, once it is predicted to gain under 4 meV more in the first or 8 meV in the second, and that gain is counted. One that runs out of steps may have up to 50 meV left. The size correction (after Kumagai and Oba) uses a static permittivity taken as 126 to over 200 by axis. In our DFT code's perturbation theory with r²SCAN a polar vibration is imaginary, at 59i cm⁻¹, perhaps only for want of k-points, and that vibration is taken as real and very soft. That functional gives this crystal a direct gap of only 0.19 eV, so the permittivity is a rough one, from a coarse k-mesh that avoids the points of high symmetry.", "VASP then ran HSE06 on two of the defect's structures and on the perfect cell, with the atoms held. Those are the states that were stable in r²SCAN or might become so, and the hybrid hasn't tested any other charge. The valence-band top is the perfect cell's highest level, moved by r²SCAN's step from its k-point to the true top, and the gap of 0.3 eV is HSE06's by our DFT code. Spin–orbit coupling is left out, and may narrow that gap by up to a few tenths of an eV.", "As the Fermi level rises through the gap, the defect's charge goes from 0 to −1, then −2, then −3. (0/−1) is shallow: no deeper state of its hole was found, and a hydrogen-like model with a calculated band mass of 0.15 free-electron masses binds it by under 0.01 eV. (−1/−2) is shallow: no deeper state of its hole was found, and a hydrogen-like model with a calculated band mass of 0.15 free-electron masses binds it by under 0.01 eV. (−2/−3) is shallow: no deeper state of its hole was found, and a hydrogen-like model with a calculated band mass of 0.15 free-electron masses binds it by under 0.01 eV. No positive state was found to be stable in the gap.", "Counting from the valence-band top, the study from r²SCAN+rVV10's energies, in the same gap, has (0/−1) shallow, under 0.01 eV from the valence-band top by a hydrogen-like model; (−1/−2) shallow, under 0.01 eV from the valence-band top by a hydrogen-like model; (−2/−3) shallow, under 0.01 eV from the valence-band top by a hydrogen-like model.", "At a charge of −3, its 6 nearest Te (at first 2.86 to 3.05 Å away) move by under 0.05 Å on average.", "In HSE06 some of the charge is in a band at a charge of −2, so that state is left out.", "These further numbers aren't settled. A state at a charge of −2 isn't counted, since some of the charge is in a band. If it is counted, then by HSE06's own states, at −2 and −3, (−2/−3) lies 0.14 eV inside the valence band. The energy of so spread a hole depends on the cell. At its one k-point, the perfect crystal's highest filled level lies 0.22 eV below the valence-band top, and the hole gains up to 0.07 eV by exchange with itself.", "With so narrow a gap in r²SCAN the bands are far from parabolic, so the band mass is rough, and so is a shallow level's depth.", "The remaining notes are on the crystal's structure and ground state.", "In r²SCAN+rVV10, a gap as narrow as this crystal's is often half the real one, or less."], "on_the_method": {"known_error": "This sort of defect wasn't checked systematically, but donors' levels deeper than 0.1 eV were 0.3 eV from measured ones on average, and anion vacancies' 0.5 eV."}}, "run_times": {"this_property": ["Our DFT code, r²SCAN single point, 2 runs (9 atoms): 8 s (36 k-points) and 14 s (225 k-points) on 4 vCPUs (AMD EPYC).", "Our DFT code, r²SCAN single point with band energies, 2 runs (9 atoms, 144 k-points): 11 s (bands at 96 k-points) and 12 s (bands at 78 k-points) on 16 vCPUs (AMD EPYC).", "Our DFT code, r²SCAN single point with band energies, 3 runs (9 atoms, 144 k-points): from 13 s to 25 s (both of those: bands at 51 k-points) on 4 vCPUs, summing to 53 s.", "Our DFT code, HSE06 single point with band energies, 6 runs (9 atoms, 98 k-points): from 3.2 min (bands at 7 k-points) to 6.4 min (bands at 20 k-points) on 16 vCPUs, summing to 33 min.", "Our DFT code, r²SCAN single point with band energies (9 atoms, 98 k-points, bands at 4 k-points): 9 s on 4 vCPUs (Intel Xeon 6975P-C).", "Our DFT code, r²SCAN DFPT permittivity and Born charges with their ground state (9 atoms, 36 k-points): 9.3 min on 4 vCPUs (AMD EPYC).", "Our DFT code, r²SCAN DFPT Γ-point phonons with their ground state (9 atoms, 36 k-points): 12 min on 4 vCPUs (AMD EPYC 9R45).", "pydefect, finite-size charge corrections, 31 runs: 2 to 4 s each on 4 vCPUs, summing to 73 s.", "Its runs, timed or not, include those on the perfect crystal, and the semilocal search for the defect's structures."]}}